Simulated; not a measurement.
{"formula": "CaNi2Ir3", "space_group": "P6/mmm", "property": "plasma frequency and Fermi velocity", "method": {"name": "r²SCAN", "program": "The DFT code and BoltzTraP2 26.3.1", "known_error": "In our tests on 28 metals, its plasma frequencies missed the measured ones by 13% in the median and were mostly too high, most of all in the magnets Fe and FeSn, at 1.7 and 2.6 times the measured."}, "notes": ["BoltzTraP2 interpolated the bands from 432 irreducible k-points. The sums over the Fermi surface are at 300 K, without spin–orbit coupling. The plasma frequency is Drude's, unscreened. All electrons are taken to have one mean free path λ, which isn't calculated. Correlations that make electrons heavier are left out."], "values": {"plasma_frequency_eV": 4.89, "rms_fermi_velocity_1e5_m_per_s": 4.02, "resistivity_times_mean_free_path_1e-16_ohm_m2": 9.12, "lowest_plasma_frequency_eV": 4.05, "highest_plasma_frequency_eV": 5.26, "resistivity_times_mean_free_path_along_best_axis_1e-16_ohm_m2": 8.36, "resistivity_times_mean_free_path_along_worst_axis_1e-16_ohm_m2": 11.1}, "structure": {"cell": {"a": 5.199, "c": 4.021}, "sites": [["Ca", "1a", 0, 0, 0], ["Ni", "2c", "1/3", "2/3", 0], ["Ir", "3g", 0.5, 0, 0.5]], "relaxed_in": "r²SCAN", "starting_structure": "a calculated one from the Alexandria database"}, "ground_state": {"method": "r²SCAN", "program": "dft", "energy_above_hull_meV_per_atom": 71, "magnetic_order": "none"}, "notes_on_the_results": {"notes": ["The plasma frequency is 5.26 eV in the ab plane and 4.05 along c, with a root mean square of 4.89. On their own k-mesh, these sums have 0.89 states per eV and atom at the Fermi level.", "The resistivity times λ is 8.36 × 10⁻¹⁶ Ω m² in the ab plane and 11.1 along c, with a harmonic mean of 9.12."]}, "run_times": {"this_property": ["r²SCAN single point with band energies, 4 runs (6 atoms, 640 k-points): from 8 s (bands at 84 k-points) to 14 s (bands at 320 k-points) on 4 vCPUs (AMD EPYC), summing to 43 s.", "r²SCAN single point with band energies (6 atoms, 640 k-points, bands at 432 k-points): 6 s on 16 vCPUs (AMD EPYC).", "BoltzTraP2, band interpolation and Boltzmann transport, 3 runs (6 atoms, 8 bands): from 7 s (84 irreducible k-points) to 9 s (432 irreducible k-points) on 4 vCPUs (Intel Xeon), summing to 23 s.", "Together these used 6.0 vCPU-minutes."]}}